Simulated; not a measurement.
{"formula": "Ca5P4", "space_group": "Cmce", "property": "spin–orbit splittings at the band edges", "method": {"name": "r²SCAN with spin–orbit coupling", "program": "dft", "known_error": "In our tests on 11 semiconductors with no atom heavier than tellurium, r²SCAN's split-off energies were typically 5% under the measured ones (in Carrier and Wei, arXiv:cond-mat/0403409), while its gaps are usually too narrow, and its spin splittings have had only one test against measurement (Sakano et al., arXiv:1205.3005)."}, "notes": ["The bands, and so the gap, were made self-consistent with spin–orbit coupling, with no atom moved.", "The crystal has an inversion, which with time reversal keeps every level twofold, so no band's spins are split.", "Coordinates of k are in the reciprocal axes of the conventional cell."], "structure": {"cell": {"a": 14.908, "b": 7.499, "c": 7.533}, "sites": [["Ca", "4a", 0, 0, 0], ["Ca", "16g", 0.147, 0.1688, 0.3364], ["P", "8d", 0.1962, 0, 0], ["P", "8f", 0, 0.1076, 0.6073]], "relaxed_in": "r²SCAN", "starting_structure": "a calculated one from the Open Quantum Materials Database"}, "values": {"r²SCAN_gap_without_the_coupling_eV": 0.88, "r²SCAN_gap_with_the_coupling_eV": 0.88, "valence_top_at": "zone-boundary point k = (1, 0, 0)", "conduction_bottom_at": "zone-boundary point k = (0, 0, 0.5)", "valence_spin_splitting_meV": 0, "valence_spin_splitting_coefficient_α_eV_Å": 0, "conduction_spin_splitting_meV": 0, "conduction_spin_splitting_coefficient_α_eV_Å": 0}, "ground_state": {"method": "r²SCAN", "program": "dft", "energy_above_hull_meV_per_atom": 0, "magnetic_order": "none"}, "notes_on_the_results": {"notes": ["Without the coupling, neither edge is a threefold level that lies clear of the other bands, so no split-off energy is given.", "The remaining notes are on the crystal's structure and ground state.", "At its size, the gap in r²SCAN is typically 20 to 40% too narrow, by our tests, and can be under half the real one."]}, "run_times": {"this_property": ["r²SCAN+SOC single point with band energies (18 atoms, 36 k-points, with a search for the band edges over many further k-points): 20 s on 16 vCPUs (AMD EPYC)."]}}